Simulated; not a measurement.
{"formula": "RhPtIn", "space_group": "P6_3/mmc", "property": "band gap", "method": {"name": "HSE06, without phonons or spin–orbit coupling", "program": "dft", "known_error": "In our tests HSE06 closed several narrow gaps, of up to 0.3 eV, and an optical one of 0.75 eV. A zero can also be false where the real crystal has a lower symmetry."}, "values": {"band_gap_eV": 0.0, "band_gap_with_spin_orbit_eV": null}, "structure": {"cell": {"a": 4.546, "c": 5.448}, "sites": [["Rh", "2c", "1/3", "2/3", 0.25], ["Pt", "2a", 0, 0, 0], ["In", "2d", "1/3", "2/3", 0.75]], "relaxed_in": "r²SCAN", "starting_structure": "a calculated one from the Alexandria database"}, "ground_state": {"method": "r²SCAN", "program": "dft", "energy_above_hull_meV_per_atom": 105, "band_gap_eV": 0.0, "band_gap_with_spin_orbit_eV": 0.0, "magnetic_order": "none"}, "notes_on_the_results": {"notes": ["HSE06 with spin–orbit coupling wasn't run, since so plain a metal would have no gap with it either."]}, "run_times": {"this_property": ["HSE06 single point with band energies (6 atoms, 180 k-points, bands at 10 k-points): 79 s on 16 vCPUs (Intel Xeon)."]}}